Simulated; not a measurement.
{"formula": "Ca8Al", "space_group": "I4/mmm", "property": "Bader charges", "method": {"name": "r²SCAN, with Bader's analysis of the density", "program": "our DFT code", "known_error": "In our tests on over 100 crystals, our DFT code's and VASP's mean charges of an element differed by 0.01 e in the median, and by about 0.3 e at most, in perchlorates, where our DFT code's match a calculation with all the electrons."}, "notes": ["Sites are numbered by element in the order of the structure's list, and are given only where an element's atoms differ by 0.05 e or more.", "A Bader charge is not an oxidation state: in a salt it's usually smaller, and in an alloy it also counts how the atoms share the space.", "Our own script averages the atoms' charges, and gives any maximum of the density on a bond between two like atoms of a non-metal or metalloid to those atoms.", "Electrons between the atoms, as in an electride, count as an atom's unless the density has a maximum there."], "structure": {"cell": {"a": 11.253, "c": 5.343}, "sites": [["Ca", "8h", 0.3455, 0.3455, 0], ["Ca", "8i", 0.3214, 0, 0], ["Al", "2a", 0, 0, 0]], "relaxed_in": "r²SCAN", "starting_structure": "a calculated one from the Alexandria database"}, "values": {"mean_charges_e": {"Ca": 0.37, "Al": -2.93}, "charges_of_unlike_sites_e": {"Ca1": -0.24, "Ca2": 0.97}, "mean_basin_volumes_Å3": {"Ca": 33.7, "Al": 69.0}}, "ground_state": {"method": "r²SCAN", "program": "our DFT code", "energy_above_hull_meV_per_atom": 68, "magnetic_order": "none"}, "run_times": {"this_property": ["Our DFT code, r²SCAN single point with Bader charges (9 atoms, 320 k-points): 15 s on 4 vCPUs (AMD EPYC)."]}}